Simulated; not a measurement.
{"formula": "C20H11ClN2O3", "space_group": "P-1", "property": "relaxed structure and formation energy", "method": {"name": "r²SCAN+rVV10", "program": "dft", "known_error": "On molecular and organic crystals with hydrogen in our tests, none with a Hubbard U, it put 14 formation energies 0.1 eV per atom below their measured enthalpies, and made volumes 5% too small, on average. Its competing phases and elements may have used any of our builds. Put on one zero, their energies agreed within 0.13 meV per atom in nine of ten, but about one magnetic run in fifty ended in another state."}, "notes": ["The hull is built from a list of measured and predicted phases of these elements, in the same method. Most of those were relaxed by a learned potential and then loosely by DFT, which in a few left the potential's cell as it was.", "The formation energy leaves out zero-point energy, which matters with so much hydrogen, and in our tests those of compounds rich in N–H bonds lay 0.06 to 0.19 eV per atom below their measured enthalpies.", "The cohesive energy is relative to free atoms, and not to free molecules.", "An organic compound can lie far above the hull and still keep, since its bonds change only over high barriers.", "The groups are judged by their atoms' distances, and leave out bonds to metals.", "A label such as C1 counts that element's sites, in the structure's order.", "The formation energy is relative to graphite, H₂ molecules, O₂ molecules, N₂ molecules and Cl₂ molecules.", "Our list of phases has no other structure of this formula, so none was compared."], "caution": "Some of these results are doubtful; see the notes after them.", "structure": {"cell": {"a": 8.155, "b": 9.118, "c": 10.852, "alpha": 92.99, "beta": 95.35, "gamma": 112.23}, "sites": [["C", "2i", 0.0128, 0.2439, 0.1587], ["C", "2i", 0.01, 0.7355, 0.1893], ["C", "2i", 0.052, 0.2362, 0.0287], ["C", "2i", 0.0472, 0.7242, 0.067], ["C", "2i", 0.1271, 0.2171, 0.785], ["C", "2i", 0.1305, 0.7028, 0.8147], ["C", "2i", 0.1393, 0.8679, 0.5192], ["C", "2i", 0.164, 0.6906, 0.6821], ["C", "2i", 0.1899, 0.1903, 0.0022], ["C", "2i", 0.187, 0.6667, 0.0387], ["C", "2i", 0.1966, 0.007, 0.4607], ["C", "2i", 0.2285, 0.1821, 0.8808], ["C", "2i", 0.221, 0.6604, 0.9071], ["C", "2i", 0.2351, 0.8493, 0.6265], ["C", "2i", 0.2826, 0.598, 0.6708], ["C", "2i", 0.2974, 0.5443, 0.5514], ["C", "2i", 0.352, 0.1334, 0.5106], ["C", "2i", 0.3828, 0.576, 0.7718], ["C", "2i", 0.393, 0.9771, 0.6723], ["C", "2i", 0.4515, 0.1189, 0.6168], ["H", "2i", 0.0144, 0.7704, 0.4842], ["H", "2i", 0.033, 0.6241, 0.6288], ["H", "2i", 0.0891, 0.7062, 0.2625], ["H", "2i", 0.1206, 0.02, 0.3779], ["H", "2i", 0.1581, 0.2089, 0.6905], ["H", "2i", 0.2654, 0.1625, 0.0784], ["H", "2i", 0.3381, 0.1489, 0.8605], ["H", "2i", 0.3948, 0.2435, 0.4669], ["H", "2i", 0.4387, 0.5111, 0.1511], ["H", "2i", 0.4264, 0.784, 0.3435], ["H", "2i", 0.4325, 0.4874, 0.3083], ["O", "2i", 0.0961, 0.2072, 0.2428], ["O", "2i", 0.2701, 0.6224, 0.1181], ["O", "2i", 0.3536, 0.6083, 0.8905], ["N", "2i", 0.303, 0.5016, 0.4495], ["N", "2i", 0.4889, 0.4794, 0.2295], ["Cl", "2i", 0.4729, 0.0358, 0.1967]], "relaxed_in": "r²SCAN+rVV10", "before_relaxation": {"source": "a measured one from the Crystallography Open Database", "space_group": "P-1", "cell": {"a": 8.32, "b": 9.373, "c": 11.008, "alpha": 93.02, "beta": 96.39, "gamma": 110.73}, "sites": [["C", "2i", 0.0061, 0.2424, 0.1626], ["C", "2i", 0.0149, 0.731, 0.1793], ["C", "2i", 0.0448, 0.2361, 0.0342], ["C", "2i", 0.0524, 0.723, 0.0599], ["C", "2i", 0.118, 0.2225, 0.7961], ["C", "2i", 0.1354, 0.706, 0.8117], ["C", "2i", 0.147, 0.8713, 0.5202], ["C", "2i", 0.1703, 0.6972, 0.6803], ["C", "2i", 0.1774, 0.1889, 0.0076], ["C", "2i", 0.1917, 0.6674, 0.0321], ["C", "2i", 0.2015, 0.0068, 0.4657], ["C", "2i", 0.2152, 0.1837, 0.889], ["C", "2i", 0.2238, 0.6626, 0.9017], ["C", "2i", 0.2383, 0.8513, 0.6279], ["C", "2i", 0.2865, 0.6043, 0.6701], ["C", "2i", 0.3011, 0.553, 0.5495], ["C", "2i", 0.3485, 0.126, 0.5181], ["C", "2i", 0.3804, 0.5784, 0.768], ["C", "2i", 0.3874, 0.9731, 0.6765], ["C", "2i", 0.4427, 0.1101, 0.6233], ["H", "2i", 0.0468, 0.7916, 0.4842], ["H", "2i", 0.0588, 0.6378, 0.6304], ["H", "2i", 0.0798, 0.7049, 0.2426], ["H", "2i", 0.1387, 0.0172, 0.3935], ["H", "2i", 0.1426, 0.217, 0.716], ["H", "2i", 0.2416, 0.1604, 0.0699], ["H", "2i", 0.3064, 0.154, 0.8718], ["H", "2i", 0.3843, 0.2177, 0.4821], ["H", "2i", 0.4444, 0.4936, 0.1626], ["H", "2i", 0.4573, 0.8097, 0.3412], ["H", "2i", 0.4696, 0.5099, 0.2994], ["O", "2i", 0.0886, 0.2063, 0.2464], ["O", "2i", 0.2749, 0.6247, 0.1102], ["O", "2i", 0.356, 0.611, 0.8867], ["N", "2i", 0.3079, 0.5129, 0.4509], ["N", "2i", 0.4966, 0.4822, 0.2313], ["Cl", "2i", 0.4838, 0.04, 0.1911]]}}, "values": {"formation_energy_eV_per_atom": -0.087, "energy_above_hull_meV_per_atom": 311, "cohesive_energy_eV_per_atom": 5.47, "band_gap_eV": 0.89, "gap_is_direct": false, "least_direct_gap_eV": 0.96, "density_g_per_cm3": 1.63, "volume_Å3_per_atom": 10.0, "magnetic_order": "none", "covalent_groups_of_non_metals_per_formula_unit": {"C20H11ClN2O3": 1}, "dimensions_of_bonding": 0, "is_polar": false, "nearest_neighbours_Å": {"H–N": 1.01, "C–H": 1.08, "C–N": 1.16, "C–O": 1.22, "C–C": 1.35, "C–Cl": 1.75}, "neighbours": {"C1, C10 and C13": "1 O at 1.22 to 1.36 Å and 2 C at 1.35 to 1.48 Å", "C2, C5, C7, C9, C11, C12, C17 and C20": "1 H at 1.08 to 1.09 Å and 2 C at 1.39 to 1.40 Å (C–C–C 119 to 122°)", "C3, C4, C6, C14 and C15": "3 C at 1.35 to 1.52 Å", "C8": "1 H at 1.10 Å and 3 C (1 at 1.50, 1 at 1.51 and 1 at 1.52 Å)", "C16": "1 N at 1.16 Å and 1 C at 1.39 Å (N–C–C 177°)", "C18": "1 N at 1.32 Å, 1 O at 1.37 Å and 1 C at 1.38 Å", "C19": "2 C at 1.39 and 1.40 Å (122° apart) and 1 Cl at 1.75 Å", "H1, H2, H3, H4, H5, H6, H7, H8 and H10": "1 C at 1.08 to 1.10 Å", "H9": "1 N at 1.01 Å, facing 1 O at 2.01 Å (N–H···O 133°)", "H11": "1 N at 1.02 Å, facing 1 N at 1.97 Å (N–H···N 174°)", "O1 and O2": "1 C at 1.22 Å", "O3": "2 C at 1.36 and 1.37 Å (119° apart)", "N1": "1 C at 1.16 Å", "N2": "2 H at 1.01 and 1.02 Å (117° apart) and 1 C at 1.32 Å", "Cl": "1 C at 1.75 Å"}, "lowest_mixture_of_other_formulas": [{"formula": "C", "share_of_atoms": 0.527}, {"formula": "(NH4)2CO3·H2O", "space_group": "Pnma", "share_of_atoms": 0.23, "formation_energy_eV_per_atom": -0.855, "structure_is_from": "OQMD"}, {"formula": "NH4Cl", "space_group": "P-43m", "share_of_atoms": 0.162, "formation_energy_eV_per_atom": -0.706, "structure_is_from": "the Materials Project"}, {"formula": "H2O", "space_group": "R-3", "share_of_atoms": 0.081, "formation_energy_eV_per_atom": -1.067, "structure_is_from": "the Materials Project"}], "energy_above_that_mixture_meV_per_atom": 311}, "measured": ["Measured at 298 K: a = 8.320 Å, b = 9.373 Å, c = 11.008 Å, α = 93.02°, β = 96.39° and γ = 110.73° (Zhang et al., Acta Crystallographica E, 2009; COD 2220535). The relaxed volume is 6.8% smaller. In the measured cell, the relaxed fractional coordinates put every atom but H within 0.17 Å of its measured place, and every H within 0.34 Å. A measured place of H is often rough, above all where it was found with X-rays, which hardly see H and put it too near the atom that it is bonded to. One C atom's nearest C in the measured crystal lies at 1.34 Å, and in the relaxed one those two lie 1.37 Å apart. Either the calculation or the measurement may be at fault, since published coordinates are often much less sure than the cell."], "notes_on_the_results": {"notes": ["DFT reaches this structure both by itself and after a learned potential has taken the relaxation's first steps. No distortion of lower symmetry was looked for, except any that an order of spins or orbitals brings, so the crystal may be unstable against one.", "Its volume ends 7% smaller than in the measured structure from which it began. The calculation leaves out thermal and zero-point expansion.", "The strongest bonds, judged by their lengths, form separate C₂₀H₁₁O₃N₂Cl groups, and the shortest contact between those is H–N at 1.97 Å. Between atoms other than H it is O–N at 2.81 Å.", "No moments survive from a start with parallel spins.", "The band gap is indirect, from the zone-boundary point k = (0.5, 0, −0.5) to the zone-boundary point k = (0, 0.5, −0.5). The least direct gap lies at the zone-boundary point k = (−0.5, 0.5, 0.5). Here k is in the reciprocal axes of the conventional cell.", "In our tests on crystals of molecules, so narrow a gap in r²SCAN+rVV10 was typically 25 to 40% narrower than HSE06's, which may itself be too narrow."]}, "run_times": {"relaxation_and_ground_state": ["The learned potential PET-MAD, first guess at the structure, which DFT may not use (74 atoms): 71 s on 4 vCPUs (AMD EPYC).", "r²SCAN+rVV10 single point, 2 runs (74 atoms, spin-polarised): 34 s (18 k-points) and 47 s (12 k-points) on 16 vCPUs (Intel Xeon).", "r²SCAN+rVV10 relaxation, 5 runs (74 atoms): from 17 s (18 k-points, 2 steps) to 1.8 min (24 k-points, 13 steps) on 16 vCPUs (Intel Xeon), summing to 4.0 min.", "r²SCAN+rVV10 single point with band energies, 2 runs (74 atoms, 40 k-points): 58 s (bands at 53 k-points) and 84 s (bands at 118 k-points) on 16 vCPUs (Intel Xeon).", "Together these used 2.1 vCPU-hours."]}}